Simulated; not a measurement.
{"material": "amorphous SiO₂/largely crystalline HfO₂ with an oxide layer of 75% Ga and 25% Ti", "family": "dipole layers between amorphous silica and largely crystalline hafnia", "design": {"dopant": "Ga", "codopant": "Ti", "share": 25}, "added_cations_1e14_per_cm2": {"Ga": 5.44, "Ti": 1.81}, "method": "Learned potentials made this structure. NEP89 quenched the two films, and PET-MAD relaxed them, and then, with every mass set to 25 u, melted the middle of the stack at 5000 K, held it at 3200 K for 4.5 ps, cooled it to 1400 K in 9 ps and then to 100 K, and relaxed it. r²SCAN at 500 eV (PAW, Γ point, dipole correction) then relaxed it for up to 12 steps, towards 0.12 eV/Å. Atoms tagged 0 stayed where the potentials put them, and those tagged 2 moved as one body. The undoped stacks' and crystalline oxides' values were calculated beforehand in the DFT code, with the same PAW files. A threshold shift is the vacuum step of a blank, which is the same stack with a layer of HfO₂, less this stack's.", "check_against_measurements": "This method missed its check: for six elements, differences between mean shifts were 0.32 V off, where 0.25 was allowed and predicting no change gives 0.44. That supports a large change's direction, and not its size. The other quantities are unchecked. No measured shift was compared for Ga. Measured with Ti alone, in other stacks: about +0.25 V for 1 nm of its oxide (Maeng et al., Applied Physics Letters 96, 082905, 2010).", "limits": "There is no silicon channel, gate metal or fixed charge, and the layer was put at the interface by hand. The potentials have no explicit long-range electrostatics. PET-MAD's energies favour large dipoles more than r²SCAN's do, so it probably exaggerates differences between layers. The slab's free faces can set its gap. The melt's height is fixed by an assumed volume for each oxide, which the added thickness mostly repeats.", "note": "This is one small glass. Its step scatters from glass to glass by 0.6 to 1.2 V, depending on the layer, so only the mean of many is a prediction. A state's shares are as the DFT code divides it among the atoms, and another division would give other shares.", "zero_of_the_shifts": "The blank only adds HfO₂ to HfO₂, which should shift nothing, yet its vacuum step lies 0.26 ± 0.05 V from that of the stack with no layer, for an unknown cause. So the zero of these shifts is unsure by about that much, and those from the blank were mostly more negative than the measured ones.", "threshold_shift_of_all_cells_V": {"mean": 0.077, "standard_error": 0.066, "cells": 128, "mean_from_the_stack_with_no_layer": 0.342}, "r2SCAN": {"vacuum_step_hafnia_less_silica_eV": -0.09, "slab_gap_eV": 3.341, "highest_filled_state_shares": {"O": 0.95, "Si": 0.0, "Hf": 0.04, "Ti": 0.0, "Ga": 0.0}, "lowest_empty_state_shares": {"O": 0.53, "Si": 0.31, "Hf": 0.01, "Ti": 0.08, "Ga": 0.06}, "threshold_shift_V": -1.469, "largest_force_left_eV_per_angstrom": 0.107, "dopants": {"Ga": {"effective_coordination_number": 3.84, "oxygen_bond_angstrom": 1.845, "share_of_its_oxygens_on_Si": 0.43, "share_of_its_oxygens_on_Hf": 0.48}, "Ti": {"effective_coordination_number": 4.76, "oxygen_bond_angstrom": 1.898, "share_of_its_oxygens_on_Si": 0.3, "share_of_its_oxygens_on_Hf": 0.6}}, "Si_O_Si_bridges": 41, "oxygens_on_one_Si": 13, "O_O_bonds": 0}, "structure_from_the_learned_potentials": {"cell_angstrom": [10.5, 10.5, 29.0], "elements": "O O Si O O O O Si Si O O Si O O O Si O O Si Si Si O O Si O O O Si O O Si Si O O O O O Si Si O O O Si Si O O Si O O Si O O O O O O O O O Si O Si Si O O O O Si Si O O Si O Hf O Hf O Hf Hf O O Hf Hf O O O O Hf O O O O O O O Hf O Hf O Hf O Hf O O Hf O O Hf O O O Hf O Hf O O O O O Hf O O O Hf O O O O Hf Hf O Hf Hf Hf O O O Hf O O O O O Hf Ti Ti O O O O Ga O Ga O O O Ga O Ga Ga O O O O Ga", "tags": "011101000101001110010010000011001100010010101110111010100001101011110111112211121121222211222112111112122111222222221111121112121221121222211222111111111111111111111", "positions_angstrom": [[2.293, 9.936, 7.369], [7.866, 0.578, 10.186], [3.06, 8.626, 14.524], [4.974, 6.196, 13.094], [10.026, 10.475, 7.574], [0.435, 5.682, 12.499], [7.614, 9.796, 6.265], [3.198, 8.731, 6.775], [0.568, 2.601, 8.842], [3.673, 2.346, 10.12], [9.346, 1.275, 5.477], [3.804, 1.093, 11.185], [1.461, 1.271, 8.85], [9.196, 4.045, 5.609], [5.931, 3.84, 12.802], [5.997, 6.442, 9.884], [8.427, 4.667, 12.69], [6.15, 9.936, 8.421], [1.002, 10.329, 8.269], [7.204, 4.233, 11.797], [3.392, 6.002, 7.651], [3.493, 7.612, 7.927], [10.25, 3.909, 14.335], [0.441, 7.893, 5.974], [5.853, 1.203, 6.459], [0.282, 7.858, 7.616], [1.754, 5.787, 7.717], [6.083, 5.442, 6.916], [6.743, 5.458, 10.838], [5.315, 0.495, 10.888], [0.398, 6.431, 8.426], [9.341, 2.633, 6.398], [5.281, 7.646, 10.538], [3.712, 4.66, 11.242], [2.081, 8.043, 5.702], [0.166, 2.857, 7.3], [4.703, 9.292, 6.293], [3.167, 3.852, 9.885], [6.062, 10.117, 6.804], [10.09, 9.16, 5.393], [1.452, 8.913, 14.382], [6.029, 2.026, 8.92], [0.413, 10.044, 13.846], [9.2, 10.286, 6.169], [0.793, 9.45, 9.629], [1.574, 3.741, 9.52], [1.533, 9.505, 11.078], [9.614, 5.577, 7.831], [9.22, 1.718, 12.279], [4.42, 4.759, 12.728], [9.779, 2.424, 9.773], [6.267, 6.156, 8.359], [3.392, 1.645, 12.632], [4.55, 5.86, 6.45], [2.9, 10.305, 10.809], [10.116, 6.56, 5.462], [7.469, 5.895, 6.143], [5.995, 3.833, 6.92], [8.076, 2.392, 7.378], [6.332, 0.582, 9.629], [3.84, 8.828, 13.118], [9.087, 5.544, 6.254], [8.667, 1.87, 10.809], [3.85, 4.76, 8.621], [9.494, 7.746, 11.821], [0.676, 10.215, 12.241], [3.382, 7.182, 15.201], [0.374, 6.953, 11.498], [6.465, 2.39, 7.402], [7.512, 3.03, 10.83], [0.311, 6.383, 9.987], [9.754, 5.19, 13.53], [4.486, 4.867, 17.764], [8.141, 0.888, 19.416], [4.683, 0.617, 21.597], [8.175, 1.879, 23.176], [2.943, 9.958, 20.01], [1.233, 6.086, 19.448], [4.822, 6.147, 16.08], [6.421, 3.03, 23.605], [4.891, 2.156, 17.829], [6.254, 8.547, 17.838], [9.922, 4.464, 22.074], [9.743, 2.05, 19.748], [4.683, 5.867, 21.592], [9.928, 0.588, 23.55], [1.172, 0.622, 21.593], [4.677, 7.126, 23.173], [9.397, 9.471, 14.144], [9.976, 7.245, 19.705], [9.931, 8.28, 23.603], [8.179, 8.595, 21.79], [4.68, 8.594, 21.785], [6.458, 10.328, 16.519], [6.49, 9.989, 19.697], [4.676, 1.879, 23.176], [6.299, 4.738, 19.844], [4.564, 6.088, 19.479], [8.967, 10.405, 17.617], [6.451, 3.559, 18.172], [4.418, 9.972, 18.04], [1.173, 1.88, 23.175], [9.901, 9.976, 19.945], [1.172, 3.346, 21.784], [1.175, 7.13, 23.17], [8.338, 4.631, 18.153], [3.543, 9.819, 15.51], [2.703, 3.361, 17.923], [6.432, 0.589, 23.548], [4.675, 3.341, 21.781], [2.925, 5.837, 23.536], [9.928, 9.716, 22.077], [8.171, 5.872, 21.593], [2.924, 4.46, 22.071], [8.173, 3.345, 21.786], [1.167, 5.87, 21.59], [6.457, 2.08, 19.761], [2.949, 4.71, 19.898], [4.341, 7.465, 17.82], [10.083, 8.769, 18.323], [0.86, 2.423, 17.982], [2.926, 8.277, 23.602], [1.334, 10.033, 18.089], [4.754, 0.883, 19.53], [10.062, 4.779, 19.978], [6.426, 5.837, 23.549], [2.926, 7.341, 19.857], [6.426, 8.279, 23.607], [4.582, 0.717, 16.318], [6.431, 9.712, 22.079], [8.183, 0.622, 21.595], [1.088, 0.967, 19.461], [8.203, 6.236, 19.433], [6.424, 4.464, 22.076], [5.237, 1.784, 14.706], [9.923, 3.031, 23.603], [2.926, 0.588, 23.544], [8.177, 7.127, 23.177], [2.924, 3.028, 23.601], [1.667, 7.927, 11.523], [6.328, 7.204, 19.447], [1.178, 8.596, 21.779], [9.922, 5.838, 23.546], [2.929, 9.712, 22.076], [8.591, 8.018, 13.394], [2.82, 8.73, 18.551], [7.844, 2.147, 17.678], [6.9, 8.281, 12.981], [6.175, 4.33, 15.968], [1.304, 4.835, 17.883], [5.21, 7.902, 12.459], [9.17, 6.498, 14.292], [9.729, 2.212, 13.948], [3.016, 2.292, 16.083], [8.061, 2.003, 14.885], [8.247, 7.847, 18.012], [3.442, 2.414, 14.274], [3.591, 4.207, 13.977], [9.953, 3.568, 18.563], [8.002, 0.831, 16.352], [1.313, 7.634, 17.992], [6.273, 7.361, 16.206], [2.914, 1.967, 19.431], [0.452, 1.003, 14.538], [6.513, 3.081, 14.715]]}, "structure_after_r2SCAN": {"cell_angstrom": [10.5, 10.5, 29.0], "elements": "O O Si O O O O Si Si O O Si O O O Si O O Si Si Si O O Si O O O Si O O Si Si O O O O O Si Si O O O Si Si O O Si O O Si O O O O O O O O O Si O Si Si O O O O Si Si O O Si O Hf O Hf O Hf Hf O O Hf Hf O O O O Hf O O O O O O O Hf O Hf O Hf O Hf O O Hf O O Hf O O O Hf O Hf O O O O O Hf O O O Hf O O O O Hf Hf O Hf Hf Hf O O O Hf O O O O O Hf Ti Ti O O O O Ga O Ga O O O Ga O Ga Ga O O O O Ga", "tags": "011101000101001110010010000011001100010010101110111010100001101011110111112211121121222211222112111112122111222222221111121112121221121222211222111111111111111111111", "positions_angstrom": [[2.293, 9.936, 7.369], [7.862, 0.574, 10.178], [2.942, 8.511, 14.413], [5.027, 6.168, 13.13], [10.026, 10.475, 7.574], [0.431, 5.657, 12.487], [7.614, 9.796, 6.265], [3.198, 8.731, 6.775], [0.568, 2.601, 8.842], [3.683, 2.338, 10.032], [9.346, 1.275, 5.477], [3.773, 1.072, 11.087], [1.461, 1.271, 8.85], [9.196, 4.045, 5.609], [5.921, 3.826, 12.64], [6.016, 6.466, 9.88], [8.43, 4.641, 12.694], [6.15, 9.936, 8.421], [1.002, 10.329, 8.269], [7.246, 4.253, 11.734], [3.392, 6.002, 7.651], [3.493, 7.612, 7.927], [10.252, 3.899, 14.336], [0.441, 7.893, 5.974], [5.853, 1.203, 6.459], [0.282, 7.858, 7.616], [1.754, 5.787, 7.717], [6.083, 5.442, 6.916], [6.833, 5.522, 10.814], [5.305, 0.498, 10.874], [0.398, 6.431, 8.426], [9.341, 2.633, 6.398], [5.201, 7.602, 10.528], [3.712, 4.665, 11.208], [2.081, 8.043, 5.702], [0.166, 2.857, 7.3], [4.703, 9.292, 6.293], [3.164, 3.845, 9.861], [6.062, 10.117, 6.804], [10.09, 9.16, 5.393], [1.34, 8.821, 14.244], [6.029, 2.026, 8.92], [0.372, 10.027, 13.751], [9.2, 10.286, 6.169], [0.78, 9.423, 9.596], [1.567, 3.739, 9.522], [1.55, 9.466, 11.026], [9.614, 5.577, 7.831], [9.333, 1.73, 12.179], [4.457, 4.749, 12.667], [9.754, 2.423, 9.702], [6.267, 6.156, 8.359], [3.248, 1.644, 12.483], [4.55, 5.86, 6.45], [2.914, 10.256, 10.705], [10.116, 6.56, 5.462], [7.469, 5.895, 6.143], [5.995, 3.833, 6.92], [8.076, 2.392, 7.378], [6.331, 0.584, 9.625], [3.781, 8.806, 13.042], [9.087, 5.544, 6.254], [8.682, 1.869, 10.762], [3.85, 4.76, 8.621], [9.511, 7.746, 11.831], [0.677, 10.197, 12.156], [3.236, 7.027, 14.97], [0.373, 6.934, 11.497], [6.465, 2.39, 7.402], [7.555, 3.051, 10.774], [0.285, 6.365, 9.983], [9.755, 5.187, 13.538], [4.539, 4.756, 17.42], [8.156, 0.781, 19.072], [4.722, 0.553, 21.231], [8.214, 1.815, 22.81], [2.954, 9.885, 19.638], [1.276, 6.023, 19.064], [4.799, 6.028, 15.703], [6.46, 2.966, 23.239], [4.963, 2.029, 17.47], [6.284, 8.416, 17.443], [9.96, 4.4, 21.708], [9.746, 1.952, 19.425], [4.721, 5.803, 21.226], [9.967, 0.524, 23.184], [1.21, 0.558, 21.227], [4.716, 7.062, 22.807], [9.33, 9.517, 14.07], [9.999, 7.166, 19.333], [9.97, 8.216, 23.237], [8.217, 8.531, 21.424], [4.719, 8.53, 21.419], [6.454, 10.183, 16.104], [6.545, 9.917, 19.363], [4.715, 1.815, 22.81], [6.34, 4.678, 19.478], [4.607, 6.014, 19.119], [8.97, 10.29, 17.271], [6.476, 3.468, 17.827], [4.516, 9.869, 17.753], [1.212, 1.815, 22.809], [9.934, 9.894, 19.581], [1.211, 3.282, 21.418], [1.213, 7.066, 22.804], [8.357, 4.521, 17.795], [3.403, 9.641, 15.466], [2.753, 3.341, 17.638], [6.47, 0.524, 23.182], [4.714, 3.277, 21.415], [2.963, 5.773, 23.169], [9.967, 9.652, 21.711], [8.21, 5.808, 21.227], [2.962, 4.396, 21.705], [8.211, 3.281, 21.42], [1.205, 5.806, 21.224], [6.498, 2.018, 19.433], [2.993, 4.626, 19.546], [4.385, 7.36, 17.448], [10.11, 8.685, 17.97], [0.882, 2.445, 17.705], [2.964, 8.213, 23.235], [1.353, 9.986, 17.734], [4.81, 0.814, 19.198], [10.118, 4.707, 19.582], [6.465, 5.773, 23.183], [2.966, 7.272, 19.481], [6.464, 8.214, 23.241], [4.576, 0.586, 16.037], [6.47, 9.648, 21.713], [8.222, 0.557, 21.229], [1.121, 0.903, 19.113], [8.236, 6.153, 19.064], [6.463, 4.4, 21.71], [5.21, 1.669, 14.409], [9.962, 2.967, 23.237], [2.964, 0.524, 23.178], [8.216, 7.063, 22.811], [2.963, 2.964, 23.235], [1.682, 7.891, 11.47], [6.366, 7.132, 19.078], [1.216, 8.532, 21.413], [9.96, 5.774, 23.179], [2.967, 9.648, 21.71], [8.554, 8.01, 13.372], [2.853, 8.668, 18.182], [7.842, 2.022, 17.318], [6.899, 8.284, 12.823], [6.224, 4.222, 15.673], [1.502, 4.868, 17.466], [5.182, 7.894, 12.446], [9.169, 6.506, 14.271], [9.778, 2.214, 13.865], [3.007, 2.15, 15.852], [8.055, 1.889, 14.592], [8.276, 7.723, 17.615], [3.42, 2.387, 14.108], [3.652, 4.198, 13.93], [9.889, 3.435, 18.252], [7.999, 0.677, 16.014], [1.343, 7.586, 17.636], [6.251, 7.262, 15.78], [2.961, 1.877, 19.082], [0.475, 0.976, 14.446], [6.517, 2.93, 14.482]]}, "run_times": ["melt and quench of 2 cells with the learned potential PET-MAD, 64 runs (165 atoms): 2,139 to 5,651 s each on 4 vCPUs (AMD EPYC, Intel Xeon).", "r²SCAN relaxation, 128 runs (165 atoms): 107 to 778 s each on 16 vCPUs (AMD EPYC, Intel Xeon).", "HSE06 single point, 4 runs (165 atoms): 545 to 797 s each on 16 vCPUs (AMD EPYC)."]}